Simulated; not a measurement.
{"formula": "Sc2IrZn", "space_group": "P4/mmm", "property": "electric field gradients and quadrupole couplings", "method": {"name": "r²SCAN", "program": "dft", "known_error": "These runs use's own PAW data, which differ from the ground state's."}, "notes": ["The gradients are for atoms at rest. Vzz is the tensor's principal value of largest size. A coupling is the size of eQVzz/h, for the isotope's tabulated quadrupole moment Q (Stone, IAEA, INDC(NDS)-0833, 2021).", "Spin–orbit coupling is left out, which can move the gradients at and beside Ir. In our tests it moved some heavy elements' by next to nothing, and Bi's in Bi₂Se₃ by over half."], "caution": "Some of these results are doubtful; see the notes after them.", "values": {"sites": {"Sc": {"Vzz_1e21_V_per_m2": -0.34, "asymmetry": 0.0, "isotope": "45Sc", "quadrupole_coupling_size_MHz": 1.79, "highest_NQR_line_MHz": 0.383}, "Ir": {"Vzz_1e21_V_per_m2": -6.92, "asymmetry": 0.0, "Vzz_axis": "along c", "isotope": "191Ir", "quadrupole_coupling_size_MHz": 136, "highest_NQR_line_MHz": 68.2}, "Zn": {"Vzz_1e21_V_per_m2": 2.18, "asymmetry": 0.0, "isotope": "67Zn", "quadrupole_coupling_size_MHz": 6.44, "highest_NQR_line_MHz": 1.93}}}, "structure": {"cell": {"a": 3.21, "c": 6.779}, "sites": [["Sc", "2g", 0, 0, 0.2396], ["Ir", "1c", 0.5, 0.5, 0], ["Zn", "1d", 0.5, 0.5, 0.5]], "relaxed_in": "r²SCAN", "starting_structure": "a calculated one from the Open Quantum Materials Database"}, "ground_state": {"method": "r²SCAN", "program": "dft", "energy_above_hull_meV_per_atom": 7, "magnetic_order": "none"}, "notes_on_the_results": {"notes": ["By Löwdin's projections in the DFT code, Ir's d orbitals hold 8.11 electrons, and dxy + dx²−y² − (dxz + dyz)/2 − dz² is −0.07, with z along the axis of Vzz. These counts move charge from anions to cations, so they compare only between sites with like neighbours, and to about 0.03 electron. A positive imbalance makes Vzz more positive, but uneven p orbitals, which aren't counted, often outweigh it.", "The gradient at Ir is less sure than the known error says.", "At Sc and Zn, a coarser mesh of k-points may change the gradient by up to a quarter, or by 0.04 × 10²¹ V/m² where it is small."]}, "run_times": {"this_property": ["r²SCAN single point with electric field gradients (4 atoms, 14,256 k-points): 49 s on 4 vCPUs (Intel Xeon).", "r²SCAN single point with electric field gradients on a coarser k-mesh as a check (4 atoms, 5,408 k-points): 25 s on 4 vCPUs (Intel Xeon).", "r²SCAN single point (4 atoms, 3,072 k-points): 16 s on 4 vCPUs (AMD EPYC).", "Together these used 6.0 vCPU-minutes."]}}